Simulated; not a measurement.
{"fragment": "Si2H6", "formula": "Si2H6", "covered_by": "F*, 18 in the cell, or 14.5 a nm²", "face": "tetragonal MoSi₂(112)", "about": "Part of a network of reactions for the thermal atomic layer deposition of MoSi2 on itself. The slab was cut from the crystal at rev-vdW-DF2's lattice (a = 3.215, c = 7.867 Å), and is 8.3 Å thick, with its lowest 57% of atoms held and Si outermost. In rev-vdW-DF2 it had the lowest surface energy of 19 endings of 9 low-index faces that aren't polar, each in its smallest cell, at chemical potentials midway between those of the film's equilibria with its two neighbouring solids. In rev-vdW-DF2's tests of this slab with Cl, CO and an adatom, a finer k-mesh than the energies' moved an energy of adsorption by up to 0.02 eV (1.8%), a wider cell (where the site was the same) by 0.03 eV (2.3%), and more held layers by 0.09 eV (7.4%), where the percentages are of those energies' mean size. Its outer atoms shift off their symmetric places, in patterns that lie within 0.02 eV a cell of one another. The film is taken to be this form of the crystal, though it may grow in another, or be amorphous.", "method": "Plane-wave PAW DFT in our DFT code. rev-vdW-DF2 made the structures and vibrations, from starts that learned potentials proposed, and r²SCAN+rVV10, optB88-vdW and RPBE are single points on those structures. optB88-vdW is close kin to rev-vdW-DF2, so their agreement shows little. RPBE has no dispersion, so it binds large fragments too weakly, to the slab and to each other. A star marks what is adsorbed. Energies are electronic, with no zero-point energy unless they say so. PET-MAD ran with D3 dispersion. The slab is Mo24Si60, with its lowest 48 atoms held, in a cell of 1.24 nm² by 27.5 Å, with a dipole correction. Its k-mesh is 2×2 shifted for structures and 3×3 for energies, which are extrapolated from a Gaussian smearing of 0.2 eV. Each energy had a search for lower electronic states. rev-vdW-DF2's also tested for a magnet, and the other methods have spin only where it found one. In a bond or a structure the slab's atoms are marked (s) and the layer's (l), and z is from the slab's highest atom under the layer alone. Atoms count as bonded within 1.22 times the sum of their covalent radii plus 0.1 Å, and hollows of different stacking aren't told apart. Wavenumbers are with the slab held still, so by the reduced mass the stretch of a bond to one of its atoms is too low, by up to about half where that atom is much the lighter. The layer is held still too, so the stretch of a heavy atom's bond to one of its light atoms can be several times too low. The layer's copies are spectators, and whatever the equation names is added to them. Every structure has that same count, which stay whole on the slab but are arranged anew, and its energy is taken against the layer alone, as its own search arranged it, which needn't be the lowest way. What is added can squeeze the spectators into the rest of a small cell, which can cost more than on a wide face at this coverage. Only a metal atom that is added, bare or in a complex, may bond to spectators, and not if one of its ligands is their like. Any other bond to one counts as another species, and so as another step. Whether such a layer would form, or last at a process's temperature, isn't tested here.", "the_layer_alone_in_rev-vdW-DF2": {"copies_by_their_bonds": {"F to 1 Si": 13, "F to 1 Mo and 1 Si": 3, "F to 2 Si": 2}, "it_rebuilds_the_face": "It moves atoms of the slab by up to about 1.5 Å."}, "known_errors": ["Against 9 binding energies of H, O and small molecules on Ru, Rh and Ir, derived from measurements, the mean absolute error was 0.33 eV (29% of the mean size) in rev-vdW-DF2, 0.49 (43%) in r²SCAN+rVV10, 0.33 (29%) in optB88-vdW and 0.29 (25%) in RPBE. In rev-vdW-DF2, all of them were too strong. RPBE's error is mostly that of NH₃ and two alkanes, which it binds too weakly or not at all. In rev-vdW-DF2, 7 differences between them of over 0.2 eV (0.61 on average) were 25% off, and 100% had the right sign. So rev-vdW-DF2 missed our pass mark (0.2 eV and 25%, with differences under 50% off and 85% right in sign). Trends between faces are barely tested. No measured case had a halogen, a precursor or a large ligand, or was on Mo or a compound.", "That check is of clean faces. Among spectators only two values were checked, water's binding among O on Ru and CO's barrier to burning among O on Rh (with 0.44 of a layer, against the measured 0.5), and the mean absolute error was 0.18 eV (20% of the mean size) in rev-vdW-DF2, 0.33 (37%) in r²SCAN+rVV10, 0.18 (21%) in optB88-vdW and 0.27 (30%) in RPBE. These are too few for a pass.", "A lower arrangement may exist. A fragment that is no step's reactant has seldom had such a start.", "Of 161 random states and tops on covered faces, a search twice as long from another seed found one lower by over 0.1 eV for 29 (18%), by 1.12 eV at most, and only a higher one for 25. It found one for 1 of the 2 that had none.", "In 14 random cases with no spin in the narrower cells, VASP's r²SCAN+rVV10 gave the saddles' heights over their two ends within 0.008 eV of this program's on average (1.0% of their mean size), and 0.04 eV at worst."], "search": "The learned potential PET-MAD relaxed 112 starts, and then 96 changes to the lowest. The starts brought the free molecule down onto the layer or into a hole in it, or took its poses from the clean face, so a lower form may lie behind a barrier. Some were set aside, as one of the slab's atoms left its site (27 starts). Another learned potential relaxed the lowest again. DFT relaxed 3 of the proposed structures.", "reaction": "Si2H6(g) → Si2H6*", "its_energy_eV": {"covered": {"rev-vdW-DF2": -0.48, "r²SCAN+rVV10": -0.49, "optB88-vdW": -0.62, "RPBE": 0.22, "range": "0.84 eV, 186% of their mean size (0.14 eV without RPBE)", "signs": "differ, but only by RPBE's"}, "clean": {"rev-vdW-DF2": -0.39, "r²SCAN+rVV10": -0.38, "optB88-vdW": -0.46, "RPBE": 0.21}}, "rise_from_the_clean_face_eV": {"rev-vdW-DF2": -0.09, "r²SCAN+rVV10": -0.11, "optB88-vdW": -0.16, "RPBE": 0.02, "range": "0.18 eV, of values near zero (0.07 eV without RPBE)", "signs": "too near zero to tell"}, "in_rev-vdW-DF2": {"bonded": "no bond to the slab", "bonded_on_the_clean_face": "no bond to the slab", "bonds_to_the_slab_Å": "none, and the nearest contact is 2.32 Å", "own_bonds_Å": {"Si1–H2": 1.53, "Si1–H3": 1.49, "Si1–H4": 1.49, "Si1–Si5": 2.35, "Si5–H6": 1.49, "Si5–H7": 1.49, "Si5–H8": 1.49}, "bader_charge_e": 0.11, "bader_charges_e": {"Si1": 1.83, "H2": -0.63, "H3": -0.62, "H4": -0.63, "Si5": 2.05, "H6": -0.63, "H7": -0.64, "H8": -0.63}, "work_function_eV": {"the_layer_alone": 6.65, "with_it": 6.29}, "wavenumbers_cm-1": "42 56 66 71 99 113 240 385 393 422 611 616 799 868 894 905 918 920 1916 2153 2162 2181 2184 2197", "to_the_nearest_spectators_Å": ["H6–F(l) 2.76", "H6–F(l) 2.87", "H4–F(l) 3.02"], "structure_Å": "Si1 0.00 0.00 2.47; H2 0.11 -0.12 0.96; H3 0.70 1.26 2.84; H4 -1.46 0.13 2.75; Si5 0.97 -1.84 3.57; H6 0.33 -3.12 3.16; H7 0.75 -1.63 5.03; H8 2.43 -1.89 3.29; F(l) -1.72 -3.73 1.42; F(l) 0.23 -5.16 1.14; F(l) -3.94 -0.97 1.42"}, "notes_on_the_results": {"doubts": ["Si2H6*, with the layer, moves an atom of the slab by about 1.49 Å, so it doesn't simply lie on the face as that was cut."]}, "run_times": ["a search for a fragment's layers with the learned potential PET-MAD (113 atoms): 2,383 s on 16 vCPUs (AMD EPYC).", "anneals by molecular dynamics, and relaxations with a learned potential, and not DFT (102 atoms): 85 s on one shared H100.", "relaxations with a learned potential, and not DFT, 2 runs (102 to 110 atoms): 1 to 3 s each on one shared H100.", "rev-vdW-DF2 relaxation of a slab in our DFT code, 8 runs (102 to 110 atoms): 58 to 178 s each on 16 vCPUs (AMD EPYC, Intel Xeon).", "rev-vdW-DF2 single point on a slab in our DFT code, with a search for lower electronic states, 6 runs (102 to 110 atoms): 32 to 743 s each on 16 vCPUs (AMD EPYC, Intel Xeon).", "a search for a fragment's poses with the learned potential PET-MAD (92 atoms): 175 s on 16 vCPUs (AMD EPYC).", "a search for a fragment's poses among spectators with the learned potential PET-MAD (110 atoms): 943 s on 16 vCPUs (AMD EPYC).", "r²SCAN+rVV10 single point on a slab in our DFT code, with a search for lower electronic states, 3 runs (102 to 110 atoms): 137 to 326 s each on 16 vCPUs (AMD EPYC, Intel Xeon).", "optB88-vdW single point on a slab in our DFT code, with a search for lower electronic states, 3 runs (102 to 110 atoms): 42 to 64 s each on 16 vCPUs (AMD EPYC, Intel Xeon).", "RPBE single point on a slab in our DFT code, with a search for lower electronic states, 3 runs (102 to 110 atoms): 32 to 143 s each on 16 vCPUs (AMD EPYC, Intel Xeon).", "rev-vdW-DF2 force constants of an adsorbate by finite differences in our DFT code, 2 runs (110 atoms): 283 to 578 s each on 16 vCPUs (AMD EPYC, Intel Xeon)."]}